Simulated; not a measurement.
{"film": "amorphous Ge₂As₃Se₅", "guest": "Cu", "method": "Plane-wave PAW DFT in our DFT code, at Γ, in fixed periodic cells with one added atom of the guest. Many starts were proposed by a learned potential, and r²SCAN found every structure here, with a cutoff of 330 eV, coarse grids and a held total spin. Energies are single points at those structures, with a free spin and the program's search for lower electronic states, in r²SCAN, r²SCAN+rVV10 and PBEsol at 570 eV, and in HSE06 and DD-PBE0 at 510 eV. (The cutoffs are smooth, and the program's warnings quote their upper ends, 10% higher.) Another method may prefer another site, spin or path than r²SCAN's. DD-PBE0 is PBE0 with 1/ε∞ of exact exchange, here 0.14. A full shell with a wide gap was tested for a magnetic state only in r²SCAN. There is no spin–orbit coupling, and no thermal or zero-point term. A cell's highest filled and lowest empty Kohn–Sham levels are given where they lie at the guest, shifted for its images, which can put them outside the gap.", "cells": "The film is modelled by 6 periodic cells, with no surface, which were chosen from 10 for a low energy and a wide gap. First a learned NEP potential quenched them from the melt at a median rate of about 0.5 K/ps under 0.3 GPa, and the learned PET-MAD-S 1.6 annealed those. r²SCAN, in an earlier build of our DFT code, then aged each by keeping whichever of over 100 local disturbances lowered it, and r²SCAN+rVV10 relaxed it to zero stress. This record uses 2 of them.", "check_against_measurements": "We found no measured energy of solution or charge level to check these against. In As₂Se₃, cells with Cu, Ag or Au are stablest at −1 at mid-gap, while tracers of all three drift as about +1 in the real glass. In HSE06, +1 lies under 0.1 eV higher (4% of the gap or less). The guest's Bader charge is nearly the same at both, so the glass holds the two further electrons. Ten ions' bonds in silica, two silicate glasses and As₂Se₃ were a mean of 3.7% from those in X-ray absorption, and mostly too long, which missed our mark of 3%. The measured ions have compensating charges nearby, which these lack, and six are in a glass of another composition.", "known_errors": "Cells scatter by a median 0.14 eV, and in 10 trials another seed's first search moved the stablest energy by a mean of 0.15 eV (each about 6% of a typical one), and at worst by 0.65 eV. In cells four times as large, 9 energies at charge +1 moved by a mean of 0.02 eV (about 1%), 16 at +2 by 0.10 eV (2%), and 10 at higher charges by 0.25 eV (5%), and at worst by 0.53 eV. About a tenth of charged sites have a potential that is centred away from the guest, and can be further off. VASP's r²SCAN, at the same structures, differed from 21 energies of solution by a mean of 0.04 eV (1.5%). A search twice as hard found a site over 0.1 eV lower for 16 of 81 charges, and ended that much higher for 3. Real films have rarer and deeper sites, and other defects, than a few small cells do, and their density may differ.", "film_alone": {"atoms_in_a_cell": {"As": 30, "Ge": 20, "Se": 50}, "density_g_per_cm3": 4.48, "r²SCAN_permittivity_at_Γ_as_a_median_of_three_cells": {"static": 9.21, "optical": 6.99}, "gap_at_Γ_eV": {"r²SCAN": 1.32, "r²SCAN+rVV10": 1.31, "PBEsol": 1.06, "HSE06": 1.78, "DD-PBE0": 1.85}, "flaws_summed_over_these_cells": {"As with 4 bonds": 1, "Ge with 3 bonds": 2, "Ge with 2 bonds": 2, "Se with 3 bonds": 3, "Se with 1 bonds": 2}}, "definitions": "An energy of solution is that of moving one atom from its own crystal (fcc Cu, relaxed in each semilocal method on a dense mesh), or from the vacuum, to the lowest site found in a cell. Any electrons go to or from the middle of that method's gap. A real contact sets another Fermi level, and each eV higher adds the charge × 1 eV, so a negative energy needn't mean that the metal dissolves. A charge is the whole cell's, and needn't be the guest's oxidation state. Its images are corrected by Kumagai and Oba's scheme. Charges from −1 to +2 were tried. A learned potential relaxed over 100 starts in a cell, in its voids and its bonds, and at each charge r²SCAN relaxed the lowest few and some others. The guest replaces no atom, so a slow reaction with the film could end lower. A charge has values only if r²SCAN leaves no loose electron, hole or spin in the film in at least half of the cells, though the film's own bonds may take up or give a pair of electrons. A level under 0 or over the gap lies in a band. Two of the film's atoms count as bonded up to 0.33 Å over their covalent radii's sum, unless both are Si, Ge, B or P and they share two or more N, O or C neighbours. A bond is listed as broken or made only if their distance also changes by over 0.5 Å, and a metal's contacts with metals, Si or Ge aren't listed.", "stablest_charge_at_mid-gap": {"r²SCAN": "+1", "r²SCAN+rVV10": "+1", "PBEsol": "+1", "HSE06": "+1", "DD-PBE0": "+1"}, "its_mean_energy_of_solution_eV": {"from_its_crystal": {"r²SCAN": 0.11, "r²SCAN+rVV10": 0.09, "PBEsol": 0.07}, "from_the_free_atom": {"r²SCAN": -3.78, "r²SCAN+rVV10": -4.04, "PBEsol": -4.01, "HSE06": -3.09, "DD-PBE0": -3.2}}, "references'_moments_μB": {"the_free_atom": 1.0}, "mean_charge_levels_over_the_valence_edge_eV": {"r²SCAN": {"+2/+1": -0.27, "+1/0": 0.79, "0/−1": 0.92}, "r²SCAN+rVV10": {"+2/+1": -0.27, "+1/0": 0.78, "0/−1": 0.9}, "PBEsol": {"+2/+1": -0.33, "+1/0": 0.7, "0/−1": 0.71}, "HSE06": {"+2/+1": -0.05, "+1/−1": 1.12}, "DD-PBE0": {"+2/+1": -0.04, "+1/−1": 1.13}}, "methods_agree_on": {"the_stablest_charge": true, "the_sign_from_its_crystal": true, "the_sign_from_the_free_atom": true}, "by_charge": {"−1": {"mean_from_its_crystal_eV": {"r²SCAN+rVV10": 0.46, "PBEsol": 0.42}, "mean_from_the_free_atom_eV": {"r²SCAN": -3.4, "r²SCAN+rVV10": -3.67, "PBEsol": -3.66, "HSE06": -2.63, "DD-PBE0": -2.79}, "r²SCAN_lowest_sites": {"cell 1": {"charge_correction_in_that_eV": 0.15, "film's_bonds_changed": {"broken": {"As–Se": 1, "As–As": 1, "Ge–Se": 1}, "made": {"As–Se": 1, "Ge–Se": 1}}, "neighbours_Å": "Se 2.38, As 2.42, As 2.46, Se 2.54", "guest's_Bader_charge_e": 0.35, "cell's_moment_μB": 0, "highest_filled_level": {"over_the_film's_valence_edge_eV": 0.84, "share_on_the_guest": 0.2}, "atoms_within_3.6_Å_of_the_guest_xyz": "Se -2.15 -0.70 -0.72; As -0.45 0.91 2.19; As 1.27 1.60 -1.37; Se 1.46 -1.79 1.05; Ge -2.69 1.48 -1.21; As 0.49 -1.08 3.23; Se -1.23 3.23 -0.29"}, "cell 2": {"from_its_crystal_eV": 0.47, "charge_correction_in_that_eV": 0.12, "film's_bonds_changed": {"broken": {"As–As": 1, "As–Se": 1}, "made": {"As–Se": 2}}, "neighbours_Å": "As 2.37, Se 2.37, As 2.43, Se 2.49, Se 2.99", "guest's_Bader_charge_e": 0.31, "cell's_moment_μB": 0, "atoms_within_3.6_Å_of_the_guest_xyz": "As -1.75 0.83 1.36; Se 2.11 0.67 -0.84; As 0.27 -2.31 0.73; Se -1.56 -0.81 -1.76; Se 0.01 0.41 2.97; Ge -2.81 -1.35 1.78"}}}, "0": {"mean_from_its_crystal_eV": {"r²SCAN": 0.24, "r²SCAN+rVV10": 0.22, "PBEsol": 0.24}, "mean_from_the_free_atom_eV": {"r²SCAN": -3.66, "r²SCAN+rVV10": -3.92, "PBEsol": -3.84, "HSE06": -2.83, "DD-PBE0": -2.98}, "r²SCAN_lowest_sites": {"cell 1": {"from_its_crystal_eV": 0.16, "film's_bonds_changed": {"broken": {"As–Se": 1}}, "neighbours_Å": "As 2.35, Se 2.37, Se 2.38, Se 2.42", "guest's_Bader_charge_e": 0.39, "cell's_moment_μB": 1.0, "guest's_Hirshfeld_moment_μB": 0.08, "atoms_within_3.6_Å_of_the_guest_xyz": "As -1.17 -0.98 -1.79; Se 1.47 -1.83 0.35; Se 0.88 2.06 -0.82; Se -1.02 -0.13 2.19"}, "cell 2": {"from_its_crystal_eV": 0.32, "film's_bonds_changed": "none", "neighbours_Å": "As 2.34, Se 2.36, Se 2.40, Se 2.42", "guest's_Bader_charge_e": 0.39, "cell's_moment_μB": 1.0, "atoms_within_3.6_Å_of_the_guest_xyz": "As -1.00 -0.20 -2.10; Se 0.07 2.30 0.51; Se -1.42 -1.13 1.57; Se 1.65 -1.74 -0.29; Se 2.10 1.71 -2.05; Ge 2.29 1.83 1.76"}}}, "+1": {"mean_from_its_crystal_eV": {"r²SCAN": 0.11, "r²SCAN+rVV10": 0.09, "PBEsol": 0.07}, "mean_from_the_free_atom_eV": {"r²SCAN": -3.78, "r²SCAN+rVV10": -4.04, "PBEsol": -4.01, "HSE06": -3.09, "DD-PBE0": -3.2}, "r²SCAN_lowest_sites": {"cell 1": {"from_its_crystal_eV": 0.1, "charge_correction_in_that_eV": 0.14, "film's_bonds_changed": {"broken": {"As–Se": 1, "Ge–Se": 1}, "made": {"As–Se": 1}}, "neighbours_Å": "As 2.37, Se 2.39, Se 2.39, Se 2.43", "guest's_Bader_charge_e": 0.4, "cell's_moment_μB": 0, "atoms_within_3.6_Å_of_the_guest_xyz": "As -1.16 -1.10 -1.74; Se 0.78 2.09 -0.86; Se 1.46 -1.84 0.45; Se -1.09 -0.09 2.17"}, "cell 2": {"from_its_crystal_eV": 0.12, "charge_correction_in_that_eV": 0.14, "film's_bonds_changed": "none", "neighbours_Å": "As 2.33, Se 2.36, Se 2.40, Se 2.41", "guest's_Bader_charge_e": 0.39, "cell's_moment_μB": 0, "atoms_within_3.6_Å_of_the_guest_xyz": "As -1.05 -0.21 -2.07; Se 0.02 2.30 0.53; Se -1.42 -1.17 1.55; Se 1.61 -1.78 -0.26; Se 2.05 1.70 -1.98; Ge 2.19 1.87 1.82"}}}, "+2": {"mean_from_its_crystal_eV": {"r²SCAN": 1.04, "r²SCAN+rVV10": 1.02, "PBEsol": 0.93}, "mean_from_the_free_atom_eV": {"r²SCAN": -2.86, "r²SCAN+rVV10": -3.11, "PBEsol": -3.14, "HSE06": -2.15, "DD-PBE0": -2.24}, "r²SCAN_lowest_sites": {"cell 1": {"from_its_crystal_eV": 1.03, "charge_correction_in_that_eV": 0.43, "film's_bonds_changed": {"broken": {"As–Se": 1, "Ge–Se": 1}, "made": {"As–Se": 1, "Ge–Se": 1}}, "neighbours_Å": "Ge 2.43, Se 2.45, Se 2.53, Se 2.60, Se 2.67, Se 3.04", "guest's_Bader_charge_e": 0.46, "cell's_moment_μB": 1.0, "guest's_Hirshfeld_moment_μB": 0.24, "lowest_empty_level": {"over_the_film's_valence_edge_eV": -0.18, "share_on_the_guest": 0.23}, "atoms_within_3.6_Å_of_the_guest_xyz": "Ge 1.93 1.43 0.36; Se -2.08 -1.21 0.47; Se -0.35 0.47 2.47; Se -1.15 1.95 -1.29; Se 0.84 -1.09 -2.29; Se 1.47 -2.52 0.87; Ge -0.13 0.88 -3.22; Ge -1.07 -1.92 2.71"}, "cell 2": {"from_its_crystal_eV": 1.05, "charge_correction_in_that_eV": 0.49, "film's_bonds_changed": {"broken": {"As–As": 1, "Ge–Se": 1}, "made": {"As–Se": 1, "As–Ge": 1}}, "neighbours_Å": "Se 2.32, As 2.33, Se 2.39, Se 2.40", "guest's_Bader_charge_e": 0.39, "cell's_moment_μB": 1.0, "guest's_Hirshfeld_moment_μB": 0.03, "atoms_within_3.6_Å_of_the_guest_xyz": "Se 0.41 2.21 0.58; As -1.01 -0.05 -2.10; Se 1.49 -1.85 -0.24; Se -1.52 -1.03 1.54; Se 2.10 1.88 -2.19"}}}}, "doubts": ["Some of these results are doubtful; see the notes after them."], "notes_on_the_results": {"doubts": ["At charge −1 in cell 1, the guest binds to or undoes a flaw of the cell's own (As with 4 bonds, Se with 1 bonds), which may hold some of the charge, and may be rarer in a real film.", "At charge −1 in cell 1, the film ends 0.21 eV lower in r²SCAN once the guest is taken out again, and that gain isn't counted.", "At charge −1 in cell 2, the guest binds to or undoes a flaw of the cell's own (Se with 1 bonds, Se with 3 bonds), which may hold some of the charge, and may be rarer in a real film.", "At charge −1 in cell 2, the film ends 0.20 eV lower in r²SCAN once the guest is taken out again, and that gain isn't counted.", "At charge 0 in cell 1, the guest binds to or undoes a flaw of the cell's own (Ge with 2 bonds), which may hold some of the charge, and may be rarer in a real film.", "At charge 0 in cell 2, in r²SCAN, r²SCAN+rVV10, PBEsol, HSE06 and DD-PBE0, much of the spin lies in the film, away from the guest.", "At charge +1 in cell 1, the guest binds to or undoes a flaw of the cell's own (Ge with 2 bonds), which may hold some of the charge, and may be rarer in a real film.", "At charge +2 in cell 1, the guest binds to or undoes a flaw of the cell's own (Ge with 3 bonds, Se with 3 bonds), which may hold some of the charge, and may be rarer in a real film.", "At charge +2 in cell 2, in r²SCAN, r²SCAN+rVV10, PBEsol and HSE06, a hole lies in the film, or in a new bond between its anions.", "At charge +2 in cell 2, in DD-PBE0, much of the spin lies in the film, away from the guest.", "At charge +2 in cell 2, the guest binds to or undoes a flaw of the cell's own (Se with 1 bonds, Se with 3 bonds), which may hold some of the charge, and may be rarer in a real film."]}, "run_times": ["the guest's starting places, by geometry alone, 2 runs: 13 s each on 4 vCPUs (AMD EPYC).", "relaxations with a learned potential, and not DFT, 16 runs (101 atoms): 2 to 19 s each on one shared H100.", "relaxations at each charge, in r²SCAN at the searches' cutoff, in our DFT code, 2 runs (101 atoms): 3,137 to 6,640 s each on 16 vCPUs (AMD EPYC 9755, Intel Xeon Platinum 8375C).", "single points in r²SCAN, then r²SCAN+rVV10, then PBEsol, with the search for lower states, in our DFT code, 10 runs (100 to 101 atoms): 223 to 1,119 s each on 8 vCPUs (AMD EPYC, Intel Xeon).", "single points in HSE06, then DD-PBE0, with the search for lower states, in our DFT code, 2 runs (100 atoms): 1,172 to 3,849 s each on 16 vCPUs (AMD EPYC, Intel Xeon).", "single points in HSE06, then DD-PBE0, with the search for lower states, in our DFT code, 8 runs (101 atoms): 40 to 89 s each on one H100.", "relaxations of the film with the guest taken out, in r²SCAN at the searches' cutoff, in our DFT code, 2 runs (100 atoms): 1,123 to 4,703 s each on 4 vCPUs (AMD EPYC 9755, Intel Xeon).", "single points in r²SCAN, with the search for lower states, in our DFT code, 2 runs (100 atoms): 505 to 563 s each on 8 vCPUs (Intel Xeon).", "the free atom in r²SCAN, in our DFT code (1 atoms): 21 s on 8 vCPUs (AMD EPYC).", "the free atom in r²SCAN+rVV10, in our DFT code (1 atoms): 31 s on 8 vCPUs (AMD EPYC).", "the free atom in PBEsol, in our DFT code (1 atoms): 10 s on 8 vCPUs (AMD EPYC).", "the free atom in HSE06, in our DFT code (1 atoms): 35 s on 8 vCPUs (AMD EPYC).", "the free atom in DD-PBE0, in our DFT code (1 atoms): 43 s on 8 vCPUs (AMD EPYC).", "the guest's own crystal, relaxed in r²SCAN, in our DFT code (1 atoms): 8 s on 8 vCPUs (AMD EPYC).", "the guest's own crystal, relaxed in r²SCAN+rVV10, in our DFT code (1 atoms): 10 s on 8 vCPUs (AMD EPYC).", "the guest's own crystal, relaxed in PBEsol, in our DFT code (1 atoms): 7 s on 8 vCPUs (AMD EPYC)."]}